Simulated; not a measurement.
{"formula": "InGa3As4", "space_group": "P-43m", "property": "Seebeck coefficient against doping and temperature", "of": {"carriers": "electrons"}, "method": {"name": "Boltzmann equation at a constant relaxation time, on r²SCAN's bands with spin–orbit coupling and without rVV10", "program": "The DFT code and BoltzTraP2 26.3.1", "known_error": "In our tests on 18 doped crystals with gaps under 1 eV in r²SCAN, it missed 76 measured coefficients by 24 μV/K in the median, and nine in ten by under 100."}, "notes": ["BoltzTraP2 interpolated the bands from 109 k-points that symmetry leaves distinct, and misses further points near the edges by about 1 meV.", "The undoped values hang on the gap, and the coefficient above all on the assumption that electrons and holes have the same relaxation time. At 300 and 600 K they hold only for a perfect crystal, since a real one's defects can outnumber so few carriers. At 300 K the coefficient can be tens of μV/K off, since the sums count no state over 18 kT from the Fermi level.", "Each mass is that of one parabolic band with as many electrons and the same conductivity or Seebeck coefficient. Those are of the electrons alone, and count the undoped crystal's own among them.", "While one sign of carrier conducts, the coefficient depends on how the relaxation time changes with energy, and not on its length. The second set of values has scattering in proportion to the density of states, which in doped crystals missed measurements by more, nearly always falling short, and sometimes had the wrong sign.", "Doping only moves the Fermi level in the static crystal's bands, which is crude at 10²¹ per cm³. Phonon drag and polarons are left out, and whether the crystal can be so doped or so heated isn't calculated."], "caution": "Some of these results are doubtful; see the notes after them.", "values": {"net_doping_per_cm3": [1e+18, 1e+19, 1e+20, 1e+21], "seebeck_coefficient_microvolt_per_K": {"300 K": [-122, -40, null, null], "600 K": [-206, -82, null, null], "900 K": [-247, -135, null, null]}, "seebeck_coefficient_with_scattering_by_density_of_states_microvolt_per_K": {"300 K": [-70, -6, null, null], "600 K": [-136, -18, null, null], "900 K": [-179, -39, null, null]}, "conductivity_over_relaxation_time_1e18_per_ohm_m_s": {"300 K": [0.51, 3.3, null, null], "600 K": [0.44, 3.1, null, null], "900 K": [0.42, 2.8, null, null]}, "undoped_seebeck_coefficient_microvolt_per_K": {"300 K": -702, "600 K": -336, "900 K": -212}, "undoped_seebeck_coefficient_with_scattering_by_density_of_states_microvolt_per_K": {"300 K": -851, "600 K": -406, "900 K": -259}, "undoped_conductivity_over_relaxation_time_1e18_per_ohm_m_s": {"300 K": 4e-05, "600 K": 0.019, "900 K": 0.18}, "undoped_carriers_of_each_sign_per_cm3": {"300 K": 63000000000000.0, "600 K": 3.5e+16, "900 K": 4.1e+17}, "fermi_level_above_the_conduction_band_bottom_eV": {"300 K": [0.07, 0.27, null, null], "600 K": [0.03, 0.25, null, null], "900 K": [-0.02, 0.22, null, null]}, "conductivity_mass_in_electron_masses": {"300 K": [0.056, 0.087, null, null], "600 K": [0.064, 0.091, null, null], "900 K": [0.077, 0.1, null, null]}, "seebeck_mass_in_electron_masses": {"300 K": [0.046, 0.062, null, null], "600 K": [0.051, 0.066, null, null], "900 K": [0.06, 0.082, null, null]}, "highest_power_factor_over_relaxation_time_1e10_W_per_m_K2_s": {"300 K": 0.82, "600 K": 5.5, "900 K": 16}, "doping_at_that_power_factor_per_cm3": {"300 K": 4e+19, "600 K": 5e+19, "900 K": 7e+19}, "seebeck_coefficient_at_that_power_factor_microvolt_per_K": {"300 K": -32, "600 K": -77, "900 K": -122}, "with_a_coefficient_of_at_least_100_microvolt_per_K": {"highest_power_factor_over_relaxation_time_1e10_W_per_m_K2_s": {"300 K": 0.76, "600 K": 2.1}, "doping_at_that_power_factor_per_cm3": {"300 K": 8e+17, "600 K": 4e+18}, "seebeck_coefficient_at_that_power_factor_microvolt_per_K": {"300 K": -136, "600 K": -125}}, "gap_of_these_bands_eV": 0.53}, "structure": {"cell": {"a": 5.757}, "sites": [["In", "1a", 0, 0, 0], ["Ga", "3c", 0, 0.5, 0.5], ["As", "4e", 0.2596, 0.2596, 0.2596]], "relaxed_in": "r²SCAN+rVV10", "starting_structure": "an ordered model of a disordered alloy, made by putting other elements into a structure from the Materials Project or the Crystallography Open Database and relaxing it with the learned potential PET-OMat"}, "ground_state": {"method": "r²SCAN+rVV10", "program": "dft", "energy_above_hull_meV_per_atom": 20, "magnetic_order": "none"}, "notes_on_the_results": {"notes": ["The undoped crystal's own electrons and holes change the coefficient by 10 μV/K or more up to 10¹⁸ per cm³ at 900 K, and the second set's often at heavier doping and lower temperature too. Those values hang on the gap, and on giving electrons and holes the same relaxation time. r²SCAN usually makes a gap too narrow. HSE06 gives these bands a gap of 0.89 eV.", "The bands have a gap of 0.53 eV, against a gap of 0.64 eV without spin–orbit coupling.", "Within 0.3 eV of their bottom, the conduction bands have minima at Γ (one valley).", "A null Seebeck coefficient at one doping is where the Fermi level would lie over 0.5 eV beyond the gap, which wasn't calculated.", "The highest power factor is sought among the dopings of 10¹⁷ to 10²¹ per cm³ that give the coefficient the carriers' own sign, and leave the Fermi level within 0.5 eV of the gap. At 300, 600 and 900 K it is still rising at one of those limits. At 300 and 600 K its coefficient is under 100 μV/K in size, so the carriers' own conduction of heat would leave a poor thermoelectric.", "The remaining notes are on the crystal's structure and ground state.", "At its size, the gap in r²SCAN+rVV10 is typically 20 to 40% too narrow, by our tests, and can be under half the real one."]}, "run_times": {"this_property": ["r²SCAN single point, 2 runs (8 atoms): 5 s (54 k-points) and 7 s (256 k-points) on 4 vCPUs (AMD EPYC).", "r²SCAN single point with band energies, 2 runs (8 atoms, 128 k-points): 5 s (bands at 2 k-points) and 11 s (bands at 48 k-points) on 4 vCPUs (AMD EPYC).", "r²SCAN+SOC single point with band energies, 3 runs (8 atoms, 5×5×5 k-mesh): from 10 s (bands at 19 k-points) to 20 s (bands at 51 k-points) on 16 vCPUs (AMD EPYC), summing to 49 s.", "r²SCAN+SOC single point with band energies (8 atoms, 5×5×5 k-mesh, bands at 8 k-points): 22 s on 4 vCPUs (AMD EPYC).", "BoltzTraP2, band interpolation and Boltzmann transport (8 atoms, 14 bands, 109 irreducible k-points): 9 s on 4 vCPUs (AMD EPYC).", "BoltzTraP2, band interpolation and search for valleys (8 atoms, 14 bands, 109 irreducible k-points): 10 s on 4 vCPUs (AMD EPYC).", "Together these used 18 vCPU-minutes."]}}